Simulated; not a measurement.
{"material": "Tl(0001) on N-ended Ti₃AlN(001) (antiperovskite structure)", "family": "metal films on conducting carbides and nitrides", "design": {"metal": "Tl(0001)", "substrate": "Ti3AlN(001):N"}, "interface": "Tl(0001) on N-ended Ti₃AlN(001) (antiperovskite structure)", "metal_structure": "hcp", "model": "A clean film on a clean face, at 0 K. It is strained to a common cell with at least six of its atoms to a layer, and never to a smaller one or a multiple of that, even where the two lattices match, so it usually meets the face at many different sites. The work of adhesion is the work to part them, or twice the metal's surface energy if that is less. The contact angle follows from it by the Young–Dupré equation.", "method": "r²SCAN+rVV10 with PAW at 450 eV, in the DFT code. The learned potential PET-MAD searched for the face's reconstruction and the film's placing, and DFT relaxed the lowest that it found, with the ceramic's lower half held and the film's outer layers rigid. There is no dipole correction. Each material's crystal and surface energy, and an insulator's band edges, were calculated once beforehand, and aren't among this design's timed runs.", "check_against_measurements": {"summary": "The work of adhesion was compared with published wetting, mostly read at second hand (Samsonov 1980, Xiao 1996, Nicholas 1998, Frage 2002, and others). Nearly all is of liquid drops, whose works were divided by 0.78, the median ratio of the liquids' measured tensions to the calculated surface energies. Only six pairs on these crystals were scored, too few for a verdict. Changes between Ag, Cu, Co and Ni on TiN were 0.89 J/m² off, against 1.68 for predicting none. The one change of substrate was 2.7 J/m² off, against a single doubtful angle for Co on ZrN, so the least change is supported only for a change of metal. On TiN and TiC, Ag, Cu, Co and Sn came out 0.5 to 1.2 J/m² too high. Pairs that reacted in the laboratory or were disputed were left out, though some are allowed here, such as Co on TiC. The angle was not scored, and the height is unchecked. Those six are all on the rock salt structure. Two that were found later, Cu on Mo₂C and Ag on Ti₂SnC, were missed by 0.1 and 0.2 J/m². The second was calculated to wet fully, so its value is just twice silver's surface energy. The other structures are unchecked, as are films of Sb, Bi and compounds.", "properties": {"work of adhesion": {"bar": "missed, with an error in a change of 1.30 J/m² where at most 0.45 was allowed, on 4 independent changes where 8 were needed", "least_change_taken_as_resolved": "1.5 J/m²"}}}, "warnings": ["This face's ending names its highest atoms, or an ionic crystal's highest cation, which needn't make up its whole outer plane."], "work_of_adhesion_J_per_m2": 0.94, "work_to_part_J_per_m2": 1.19, "work_to_part_before_sides_relax_J_per_m2": 1.74, "work_to_part_by_PET_MAD_J_per_m2": 1.04, "given_back_as_sides_relax_J_per_m2": {"film": 0.14, "ceramic": 0.41}, "contact_angle_degrees": 0, "metal_surface_energy_J_per_m2": 0.47, "ceramic_surface_energy_mean_of_both_faces_J_per_m2": 2.02, "first_layer_above_highest_ceramic_atom_angstrom": 2.45, "first_layer_to_nearest_ceramic_atom": {"Tl–Ti": {"least_angstrom": 2.89, "mean_angstrom": 3.01, "film_atoms": 11, "film_atoms_near_the_least": 10, "near_means_within_angstrom": 0.35}, "Tl–Al": {"least_angstrom": 4.47, "mean_angstrom": 4.91, "film_atoms": 11, "film_atoms_near_the_least": 5, "near_means_within_angstrom": 0.35}, "Tl–N": {"least_angstrom": 2.71, "mean_angstrom": 3.17, "film_atoms": 11, "film_atoms_near_the_least": 5, "near_means_within_angstrom": 0.35}}, "in_the_top_angstrom_of_a_cell_of_the_bare_face": "1 N and 2 Ti", "area_angstrom2": 117.9, "film_principal_strains": [0.0588, -0.0394], "angle_as_laid_between_film_shortest_in_plane_bond_and_face_shortest_repeat_degrees": 12.5, "k_mesh": [5, 2, 1], "crystals": ["Ti₃AlN is indexed in Pm-3m, with a = 4.105 Å, as DFT relaxed it. It started from the Materials Project's entry mp-10675, which PET-MAD relaxed first."], "structure_relaxed_by_PET_MAD": {"cell_angstrom": [[4.105, 4.105, 0.0], [-16.419, 12.314, 0.0], [0.0, 0.0, 28.184]], "elements": ["Ti", "Ti", "Ti", "Ti", "Ti", "Ti", "Ti", "Al", "Al", "Al", "Al", "Al", "Al", "Al", "Ti", "Ti", "Ti", "Ti", "Ti", "Ti", "Ti", "Ti", "Ti", "Ti", "Ti", "Ti", "Ti", "Ti", "N", "N", "N", "N", "N", "N", "N", "Ti", "Ti", "Ti", "Ti", "Ti", "Ti", "Ti", "Al", "Al", "Al", "Al", "Al", "Al", "Al", "Ti", "Ti", "Ti", "Ti", "Ti", "Ti", "Ti", "Ti", "Ti", "Ti", "Ti", "Ti", "Ti", "Ti", "N", "N", "N", "N", "N", "N", "N", "Tl", "Tl", "Tl", "Tl", "Tl", "Tl", "Tl", "Tl", "Tl", "Tl", "Tl", "Tl", "Tl", "Tl", "Tl", "Tl", "Tl", "Tl", "Tl", "Tl", "Tl", "Tl", "Tl", "Tl", "Tl", "Tl", "Tl", "Tl", "Tl", "Tl", "Tl", "Tl", "Tl", "Tl", "Tl", "Tl", "Tl", "Tl", "Tl", "Tl", "Tl", "Tl", "Tl", "Tl"], "positions_angstrom": [[-10.262, 14.367, 5.5], [-6.157, 10.262, 5.5], [-10.262, 10.262, 5.5], [-2.052, 6.157, 5.5], [-6.157, 6.157, 5.5], [2.052, 2.053, 5.5], [-2.052, 2.053, 5.5], [-12.314, 12.315, 5.521], [-8.209, 8.21, 5.521], [-8.209, 12.315, 5.521], [-4.104, 4.105, 5.521], [-4.104, 8.21, 5.521], [0.0, 0.001, 5.521], [0.0, 4.105, 5.521], [-10.262, 12.314, 7.528], [-6.157, 8.209, 7.528], [-10.262, 8.209, 7.528], [-2.052, 4.105, 7.528], [-2.052, 8.209, 7.528], [-14.366, 12.314, 7.528], [2.052, 4.105, 7.528], [-12.314, 14.366, 7.528], [-8.209, 10.262, 7.528], [-12.314, 10.262, 7.528], [-4.105, 6.157, 7.528], [-8.209, 6.157, 7.528], [-0.0, 2.052, 7.528], [0.0, 6.157, 7.528], [-10.262, 14.366, 7.528], [-6.157, 10.262, 7.528], [-10.262, 10.262, 7.528], [-2.052, 6.157, 7.528], [-6.157, 6.157, 7.528], [2.052, 2.052, 7.528], [-2.052, 2.052, 7.528], [-10.255, 14.365, 9.598], [-6.157, 10.267, 9.572], [-10.264, 10.268, 9.592], [-2.048, 6.16, 9.603], [-6.15, 6.155, 9.583], [2.057, 2.053, 9.573], [-2.055, 2.06, 9.579], [-12.308, 12.316, 9.69], [-8.208, 8.215, 9.651], [-8.211, 12.324, 9.684], [-4.099, 4.112, 9.694], [-4.098, 8.208, 9.67], [0.005, 0.003, 9.654], [-0.004, 4.113, 9.661], [-10.286, 12.32, 11.744], [-6.177, 8.217, 11.718], [-10.23, 8.208, 11.732], [-2.05, 4.105, 11.745], [-2.033, 8.22, 11.728], [-14.343, 12.328, 11.725], [2.042, 4.112, 11.709], [-12.321, 14.392, 11.732], [-8.203, 10.292, 11.723], [-12.312, 10.239, 11.746], [-4.105, 6.175, 11.737], [-8.211, 6.134, 11.715], [0.0, 2.043, 11.715], [0.009, 6.162, 11.734], [-10.272, 14.387, 11.736], [-6.152, 10.265, 11.669], [-10.247, 10.256, 11.718], [-2.044, 6.162, 11.752], [-6.168, 6.178, 11.697], [-14.377, 14.385, 11.672], [-2.039, 2.05, 11.686], [-0.461, 12.746, 14.232], [-1.424, 9.6, 14.497], [-3.474, 15.785, 14.318], [-4.056, 12.237, 14.167], [-10.02, 14.111, 14.489], [-6.576, 14.78, 14.5], [-12.512, 16.59, 14.176], [-9.047, 17.24, 14.395], [-15.306, 19.372, 14.484], [-12.022, 20.204, 14.194], [-14.457, 22.636, 14.487], [-3.225, 10.502, 17.045], [0.175, 11.277, 17.186], [-5.706, 13.007, 17.09], [-2.417, 13.79, 16.87], [-8.358, 15.738, 17.244], [-4.95, 16.429, 17.222], [-11.032, 18.305, 16.898], [-7.685, 19.11, 17.116], [-13.533, 20.86, 17.164], [-14.324, 17.487, 16.983], [-16.927, 20.191, 17.253], [-1.57, 12.039, 19.926], [-2.316, 8.681, 19.926], [-4.182, 14.651, 19.926], [-4.928, 11.293, 19.926], [-10.899, 13.158, 19.926], [-7.54, 13.905, 19.926], [-13.511, 15.77, 19.926], [-10.152, 16.517, 19.926], [-16.123, 18.383, 19.926], [-12.764, 19.129, 19.926], [-15.377, 21.741, 19.926], [-4.306, 9.302, 22.684], [-0.948, 10.049, 22.684], [-6.918, 11.915, 22.684], [-3.56, 12.661, 22.684], [-9.53, 14.527, 22.684], [-6.172, 15.273, 22.684], [-12.143, 17.139, 22.684], [-8.784, 17.885, 22.684], [-14.755, 19.751, 22.684], [-15.501, 16.392, 22.684], [-18.113, 19.004, 22.684]]}, "structure_relaxed_by_DFT": {"cell_angstrom": [[4.105, 4.105, 0.0], [-16.419, 12.314, 0.0], [0.0, 0.0, 28.184]], "elements": ["Ti", "Ti", "Ti", "Ti", "Ti", "Ti", "Ti", "Al", "Al", "Al", "Al", "Al", "Al", "Al", "Ti", "Ti", "Ti", "Ti", "Ti", "Ti", "Ti", "Ti", "Ti", "Ti", "Ti", "Ti", "Ti", "Ti", "N", "N", "N", "N", "N", "N", "N", "Ti", "Ti", "Ti", "Ti", "Ti", "Ti", "Ti", "Al", "Al", "Al", "Al", "Al", "Al", "Al", "Ti", "Ti", "Ti", "Ti", "Ti", "Ti", "Ti", "Ti", "Ti", "Ti", "Ti", "Ti", "Ti", "Ti", "N", "N", "N", "N", "N", "N", "N", "Tl", "Tl", "Tl", "Tl", "Tl", "Tl", "Tl", "Tl", "Tl", "Tl", "Tl", "Tl", "Tl", "Tl", "Tl", "Tl", "Tl", "Tl", "Tl", "Tl", "Tl", "Tl", "Tl", "Tl", "Tl", "Tl", "Tl", "Tl", "Tl", "Tl", "Tl", "Tl", "Tl", "Tl", "Tl", "Tl", "Tl", "Tl", "Tl", "Tl", "Tl", "Tl", "Tl", "Tl"], "positions_angstrom": [[-10.262, 14.367, 5.5], [-6.157, 10.262, 5.5], [-10.262, 10.262, 5.5], [-2.052, 6.157, 5.5], [-6.157, 6.157, 5.5], [2.052, 2.053, 5.5], [-2.052, 2.053, 5.5], [-12.314, 12.315, 5.521], [-8.209, 8.21, 5.521], [-8.209, 12.315, 5.521], [-4.104, 4.105, 5.521], [-4.104, 8.21, 5.521], [0.0, 0.001, 5.521], [0.0, 4.105, 5.521], [-10.262, 12.314, 7.528], [-6.157, 8.209, 7.528], [-10.262, 8.209, 7.528], [-2.052, 4.105, 7.528], [-2.052, 8.209, 7.528], [-14.366, 12.314, 7.528], [2.052, 4.105, 7.528], [-12.314, 14.366, 7.528], [-8.209, 10.262, 7.528], [-12.314, 10.262, 7.528], [-4.105, 6.157, 7.528], [-8.209, 6.157, 7.528], [0.0, 2.052, 7.528], [0.0, 6.157, 7.528], [-10.262, 14.366, 7.528], [-6.157, 10.262, 7.528], [-10.262, 10.262, 7.528], [-2.052, 6.157, 7.528], [-6.157, 6.157, 7.528], [2.052, 2.052, 7.528], [-2.052, 2.052, 7.528], [-10.247, 14.338, 9.595], [-6.153, 10.251, 9.573], [-10.3, 10.279, 9.59], [-2.083, 6.192, 9.576], [-6.192, 6.189, 9.573], [2.064, 2.031, 9.57], [-2.011, 1.986, 9.561], [-12.311, 12.312, 9.592], [-8.224, 8.219, 9.584], [-8.21, 12.316, 9.586], [-4.096, 4.123, 9.619], [-4.118, 8.209, 9.622], [0.015, -0.022, 9.594], [-0.009, 4.081, 9.603], [-10.626, 12.281, 11.821], [-6.435, 8.23, 11.739], [-10.002, 8.191, 11.717], [-2.019, 4.072, 11.561], [-1.964, 8.209, 11.619], [-14.08, 12.28, 11.743], [1.883, 4.071, 11.722], [-12.319, 14.619, 11.741], [-8.244, 10.535, 11.699], [-12.333, 9.889, 11.816], [-4.134, 6.289, 11.699], [-8.248, 5.933, 11.752], [0.018, 1.833, 11.726], [-0.006, 6.158, 11.489], [-10.264, 14.332, 11.702], [-6.194, 10.269, 11.67], [-10.286, 10.243, 11.698], [-2.067, 6.148, 11.739], [-6.217, 6.191, 11.67], [-14.353, 14.329, 11.66], [-2.022, 1.995, 11.669], [-0.554, 12.559, 14.148], [-1.48, 9.375, 14.387], [-3.442, 15.826, 14.235], [-4.096, 12.252, 14.06], [-9.946, 14.097, 14.474], [-6.622, 14.838, 14.484], [-12.44, 16.53, 14.057], [-8.978, 17.292, 14.329], [-15.43, 19.234, 14.277], [-12.155, 20.099, 14.087], [-14.6, 22.479, 14.441], [-3.491, 10.267, 16.804], [-0.138, 11.005, 17.024], [-5.897, 12.798, 16.908], [-2.638, 13.608, 16.729], [-8.558, 15.59, 17.104], [-5.113, 16.233, 17.084], [-11.231, 18.081, 16.762], [-7.889, 18.931, 16.957], [-13.824, 20.531, 16.985], [-14.557, 17.211, 16.754], [-17.19, 19.902, 17.059], [-1.48, 12.148, 19.662], [-2.226, 8.79, 19.662], [-4.092, 14.76, 19.662], [-4.838, 11.402, 19.662], [-10.808, 13.268, 19.662], [-7.45, 14.014, 19.662], [-13.42, 15.88, 19.662], [-10.062, 16.626, 19.662], [-16.032, 18.492, 19.662], [-12.674, 19.238, 19.662], [-15.286, 21.85, 19.662], [-4.216, 9.412, 22.421], [-0.858, 10.158, 22.421], [-6.828, 12.024, 22.421], [-3.47, 12.77, 22.421], [-9.44, 14.636, 22.421], [-6.082, 15.382, 22.421], [-12.052, 17.248, 22.421], [-8.694, 17.994, 22.421], [-14.664, 19.86, 22.421], [-15.411, 16.502, 22.421], [-18.023, 19.114, 22.421]]}, "work_of_adhesion_is_capped": "The calculated work to part is larger than the metal's own work of cohesion, so the work of adhesion is the latter. The work to part is the interface's, and a margin of under about 0.1 J/m² doesn't settle which would break first.", "run_times": ["search of a film's placings with PET-MAD (114 atoms): 73 s on 16 vCPUs (AMD EPYC).", "r²SCAN+rVV10 relaxation of a slab, 5 runs (44 to 114 atoms): 77 to 1,347 s each on 16 vCPUs (AMD EPYC, Intel Xeon)."]}